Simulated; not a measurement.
{"formula": "TbFe3(BO3)4", "space_group": "R32", "property": "surface energy and band edges", "of": {"face": "(0 1 -1 2)", "terminations": ["O, with TbBO (out of TbFeB2O2) at 0.60 Å and O at 1.21 Å beneath it as cut", "O, with FeBO (out of TbFeB2O2) at 0.49 Å, O at 0.99 Å and O at 1.66 Å beneath it as cut"]}, "method": {"name": "r²SCAN+U (U = 2.5 eV on Fe) on a slab, with HSE06 for the band edges that are marked so", "program": "our DFT code", "known_error": "Magnets with a gap are untested, and on ten faces of other crystals ionisation energies were on average 0.8 eV too low in r²SCAN and 0.4 eV off in HSE06, and up to 1.7 and 1.1 too low. No slab in those tests had a U."}, "notes": ["The slab was started in the crystal's magnetic order, and no other was tried at the face.", "The band edges are the crystal's own, and leave out the face's states in the gap, which either side may hold.", "The moments are sizes, for each element's outermost atoms, however deep those lie. Each is within a sphere whose radius is about 0.4 of its atom's shortest bond, so a change in that bond at the face changes the value by that alone.", "The cut isn't flat, but goes round some atoms.", "The cut breaks 10.3 Fe–O (1.98 to 2.04 Å) and 3.4 Tb–O (2.35 Å) bonds per nm², for the two new faces together.", "The slab's two sides differ, so its energy and stress are their means, and any pair of numbers is in the order of the terminations.", "With a U, the d or f electrons at a face may have several states, and no other was sought.", "The band edges leave out the 4f levels of Tb, which may really lie in the gap and set the ionisation energy or the affinity.", "The slab is bare and stoichiometric. A learned potential (PET-OMat) chose its cut and starting positions, from which r²SCAN+U relaxed it, with its middle held. A reconstruction may have been missed.", "The remaining notes are on the crystal's structure and ground state.", "Tb is calculated as trivalent, with its 4f electrons held in the core, so their moment and levels are left out. Its PAW file is pslibrary's, regenerated with an added f projector that was set by agreement with VASP.", "Tb's filled 4f level can really lie above the anions' bands, and narrow the gap greatly.", "In our tests on oxides, the gap in r²SCAN with a U missed measured ones by 0.5 eV on average, and was about as often too wide as too narrow.", "r²SCAN+U can choose the wrong magnetic order, or give one to a crystal that really has none."], "structure": {"cell": {"a": 9.56, "c": 7.58}, "sites": [["Tb", "3a", 0, 0, 0], ["Fe", "9d", 0.4518, 0, 0], ["B", "3b", 0, 0, 0.5], ["B", "9e", 0.5504, 0, 0.5], ["O", "9e", 0.1438, 0, 0.5], ["O", "9e", 0.4069, 0, 0.5], ["O", "18f", 0.0231, 0.8133, 0.1812]], "relaxed_in": "r²SCAN+U (U = 2.5 eV on Fe)", "starting_structure": "a calculated one from the Materials Project", "slab": {"atoms": 200, "thickness_A": 17.2, "surface_cell": {"a": 9.56, "b": 12.14, "gamma": 90.0}}}, "values": {"mean_surface_energy_J_per_m2": 1.05, "ionisation_energy_eV": [7.0, 7.11], "electron_affinity_eV": [4.31, 4.42], "ionisation_energy_hse06_eV": [7.81, 7.88], "electron_affinity_hse06_eV": [4.04, 4.1], "filled_surface_states_above_valence_top_eV": 0.59, "empty_surface_states_below_conduction_bottom_eV": 0.52, "mean_tensile_surface_stress_averaged_over_directions_N_per_m": 0.9, "outer_atoms_move_out_from_slab_middle_A": [{"O": -0.06}, {"O": -0.03}], "moment_within_spheres_of_topmost_atoms_μB": [{"Fe": 3.95}, {"Fe": 3.76}], "their_moment_within_spheres_in_the_crystal_μB": [{"Fe": 4.04}, {"Fe": 4.04}]}, "ground_state": {"method": "r²SCAN+U", "program": "our DFT code", "energy_above_hull_meV_per_atom": 19, "magnetic_order_without_4f_moments": "antiferromagnetic"}, "run_times": {"this_property": ["The learned potential PET-OMat, first guess at the structure, which DFT may not use (40 atoms): 14 s on 4 vCPUs (AMD EPYC).", "The learned potential PET-OMat, screening and relaxations of candidate slabs, 5 runs: from 8 s (at most 96 atoms) to 15 min (at most 200 atoms, 9 faces) on 16 vCPUs, summing to 28 min.", "Our DFT code, r²SCAN+U single point, 19 runs (spin-polarised): from 43 s (80 atoms, 4 k-points, cell with vacuum) to 18 min (320 atoms, 4 k-points, cell with vacuum) on 16 vCPUs (Intel Xeon), summing to 1.7 h.", "Our DFT code, r²SCAN+U relaxation in a fixed cell, 6 runs (spin-polarised, cell with vacuum): from 3.4 min (80 atoms, 6 k-points, 7 steps) to 16 min (200 atoms, 4 k-points, 6 steps) on 16 vCPUs (Intel Xeon), summing to 51 min.", "Our DFT code, r²SCAN+U relaxation in a fixed cell, 2 runs (320 atoms, 4 k-points, spin-polarised, cell with vacuum): 12 min (6 steps) and 16 min (7 steps) on 32 vCPUs (Intel Xeon).", "Our DFT code, r²SCAN+U single point with band energies, 4 runs (spin-polarised): from 21 s (40 atoms, 3×3×3 k-mesh, bands at 1 k-point) to 56 min (320 atoms, 4 k-points, bands at 14 k-points, cell with vacuum) on 16 vCPUs (Intel Xeon), summing to 86 min.", "Our DFT code, r²SCAN+U single point with band energies (320 atoms, 4 k-points, bands at 14 k-points, spin-polarised, cell with vacuum): 35 min on 32 vCPUs (Intel Xeon).", "Our DFT code, HSE06 single point with band energies (40 atoms, 3×3×3 k-mesh, bands at 3 k-points, spin-polarised): 9.1 min on 16 vCPUs (AMD EPYC).", "Our DFT code, HSE06 single point, 4 runs (spin-polarised, cell with vacuum): from 56 min (200 atoms, 1 k-point) to 1.7 h (80 atoms, 4 k-points) on 32 vCPUs (Intel Xeon), summing to 5.0 h.", "Together these used 267 vCPU-hours.", "These runs were for 4 cuts of its faces together."]}}